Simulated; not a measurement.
{"formula": "ZrTi2Se4", "space_group": "C2/m", "property": "plasma frequency and Fermi velocity", "method": {"name": "r²SCAN", "program": "The DFT code and BoltzTraP2 26.3.1", "known_error": "In our tests on 28 metals, its plasma frequencies missed the measured ones by 13% in the median and were mostly too high, most of all in the magnets Fe and FeSn, at 1.7 and 2.6 times the measured."}, "notes": ["BoltzTraP2 interpolated the bands from 1075 irreducible k-points. The sums over the Fermi surface are at 300 K, without spin–orbit coupling. The plasma frequency is Drude's, unscreened. All electrons are taken to have one mean free path λ, which isn't calculated. Correlations that make electrons heavier are left out.", "These are the figures of the magnetic order that is given, and can change much with that order.", "The remaining notes are on the crystal's structure and ground state.", "Without a U, r²SCAN can turn an insulating sulfide or selenide with moments into a metal, as r²SCAN did GaV₄S₈ in our tests, though most such metals had no gap in HSE06 either.", "r²SCAN can give a metal moments that are too large, or that the real one lacks, and can choose the wrong order."], "structure": {"cell": {"a": 13.911, "b": 3.688, "c": 6.583, "beta": 117.8}, "sites": [["Zr", "2a", 0, 0, 0], ["Ti", "4i", 0.2508, 0, 0.2953], ["Se", "4i", 0.1172, 0, 0.4606], ["Se", "4i", 0.361, 0, 0.0269]], "relaxed_in": "r²SCAN", "starting_structure": "a calculated one from the Alexandria database"}, "values": {"plasma_frequency_eV": 1.77, "rms_fermi_velocity_1e5_m_per_s": 2.63, "resistivity_times_mean_free_path_1e-16_ohm_m2": 43.1, "lowest_plasma_frequency_eV": 0.98, "highest_plasma_frequency_eV": 2.44, "resistivity_times_mean_free_path_along_best_axis_1e-16_ohm_m2": 23.4, "resistivity_times_mean_free_path_along_worst_axis_1e-16_ohm_m2": 122, "spin_polarisation_of_current_percent": 46}, "ground_state": {"method": "r²SCAN", "program": "dft", "energy_above_hull_meV_per_atom": 37, "magnetic_order": "ferromagnetic"}, "notes_on_the_results": {"notes": ["The plasma frequency is 2.44 eV along b, 1.58 at 25° from [101] and 0.98 at 17° from [10−1], with a root mean square of 1.77.", "The resistivity times λ is 23.4 × 10⁻¹⁶ Ω m² along b, 53.7 at 27° from [101] and 122 at 16° from [10−1], with a harmonic mean of 43.1.", "The mean plasma frequency is 1.51 eV for the majority spin and 0.92 eV for the minority spin, which add in squares. In these sums the two spins have 0.24 and 0.13 states per eV and atom, with root-mean-square velocities of 2.80 and 2.29 × 10⁵ m/s. With one relaxation time, the current's spin polarisation is 46%, in favour of the majority spin."]}, "run_times": {"this_property": ["r²SCAN single point with band energies, 5 runs (7 atoms, 768 k-points, spin-polarised): from 15 s (bands at 146 k-points) to 65 s (bands at 320 k-points) on 16 vCPUs, summing to 2.6 min.", "BoltzTraP2, band interpolation and Boltzmann transport, 3 runs (7 atoms, 8 bands): from 4 s (146 irreducible k-points) to 6 s (1,075 irreducible k-points) on 4 vCPUs (AMD EPYC), summing to 14 s.", "Together these used 42 vCPU-minutes."]}}